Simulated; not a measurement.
{"formula": "V4Al41", "space_group": "F-43m", "property": "Bader charges", "method": {"name": "r²SCAN, with Bader's analysis of the density", "program": "our DFT code", "known_error": "In our tests on over 100 crystals, our DFT code's and VASP's mean charges of an element differed by 0.01 e in the median, and by about 0.3 e at most, in perchlorates, where our DFT code's match a calculation with all the electrons."}, "notes": ["Sites are numbered by element in the order of the structure's list, and are given only where an element's atoms differ by 0.05 e or more.", "A Bader charge is not an oxidation state: in a salt it's usually smaller, and in an alloy it also counts how the atoms share the space.", "Our own script averages the atoms' charges, and gives any maximum of the density on a bond between two like atoms of a non-metal or metalloid to those atoms.", "Electrons between the atoms, as in an electride, count as an atom's unless the density has a maximum there."], "structure": {"cell": {"a": 14.344}, "sites": [["V", "16e", 0.3749, 0.3749, 0.3749], ["Al", "4a", 0, 0, 0], ["Al", "16e", 0.8762, 0.8762, 0.8762], ["Al", "24f", 0.3602, 0, 0], ["Al", "24g", 0.1105, 0.25, 0.25], ["Al", "48h", 0.0655, 0.0655, 0.1987], ["Al", "48h", 0.1846, 0.1846, 0.5514]], "relaxed_in": "r²SCAN", "starting_structure": "a calculated one from the Materials Project"}, "values": {"mean_charges_e": {"V": -0.44, "Al": 0.04}, "charges_of_unlike_sites_e": {"Al1": 0.37, "Al2": 0.19, "Al3": -0.02, "Al4": -0.04, "Al5": 0.03, "Al6": 0.06}, "mean_basin_volumes_Å3": {"V": 15.2, "Al": 16.5}}, "ground_state": {"method": "r²SCAN", "program": "our DFT code", "energy_above_hull_meV_per_atom": 31, "magnetic_order": "none"}, "run_times": {"this_property": ["Our DFT code, r²SCAN single point with Bader charges (45 atoms, 5×5×5 k-mesh): 1.8 min on 16 vCPUs (AMD EPYC)."]}}